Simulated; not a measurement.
{"formula": "La4Ga2N", "space_group": "I4/mmm", "property": "orbital make-up of the electronic states", "method": {"name": "r²SCAN, with Löwdin's projections of the states", "program": "our DFT code", "known_error": "In our tests on 61 crystals, our DFT code and VASP agreed within 0.05 eV on a centre and 1 point on a share nine times in ten, but another choice of orbitals often changes a share by 10 to 60% of itself, and typically moves a centre by 0.1 eV, or by 0.3 for an early metal's d and 0.7 for a metal's p."}, "notes": ["Our DFT code projects the states on free atoms' orbitals, made orthogonal by Löwdin's method, and our own script averages over energy, so counts and shares are approximate.", "A shell's centre is the mean energy of the middle 80% of its filled states, over all its element's atoms, and its marks are the means around their 10% and 90% points. Its count includes its share of the bonds, so a formally empty shell has one too.", "What a shell has below the lowest energy that is counted, as in the 2s bands of N, O and F, is left out, so its count can be short.", "Energies are from the Fermi level, and states are counted down to −12 eV, or −17 for Ga 4s. A shell may have gaps between its marks, so its centre is a mean and needn't be a level. Weight in a distant band can pull a mark far out, and the centre too.", "Densities of states are of both spins, and are converged to about 5%, except beside narrow peaks and in dips. Those at the Fermi level are averaged over about 0.1 eV, so beside a steep edge they take in its tail.", "The rest of the states lies in shells that aren't named, such as most elements' outer s, or in no orbital, as between the atoms. Most metals' empty p shells aren't projected on, so their neighbours' counts and shares take in part of that weight.", "The d shell of La is wide enough to take in part of the neighbours' states, so its weight in the filled states and at the Fermi level can be too high.", "The f shell of La is empty in the free atom, so its count is mixed in from other states, and its weight in the filled states and at the Fermi level depends much on the projection."], "values": {"filled_shells": {"La 5d": {"electrons_per_atom": 1.8, "centre_eV": -1.73, "lower_mark_eV": -5.0, "upper_mark_eV": -0.3}, "La 4f": {"electrons_per_atom": 0.2, "centre_eV": -1.57, "lower_mark_eV": -3.9, "upper_mark_eV": -0.2}, "Ga 4s": {"electrons_per_atom": 1.3, "centre_eV": -5.65, "lower_mark_eV": -6.1, "upper_mark_eV": -5.0}, "Ga 4p": {"electrons_per_atom": 2.2, "centre_eV": -1.02, "lower_mark_eV": -1.9, "upper_mark_eV": -0.2}, "N 2p": {"electrons_per_atom": 3.9, "centre_eV": -3.0, "lower_mark_eV": -3.9, "upper_mark_eV": -1.7}}, "states_at_the_fermi_level_per_eV_per_atom": 0.6, "mean_states_per_eV_per_atom_in_ranges_from_the_fermi_level": {"−1.5 to 0 eV": 0.84, "−0.3 to 0 eV": 0.63, "0 to 0.3 eV": 0.59, "0 to 1.5 eV": 1.03}, "shares_at_the_fermi_level_percent": {"La 5d": 51, "Ga 4p": 36, "La 4f": 7, "N 2p": 1, "the rest": 5}, "states_at_the_fermi_level_per_eV_per_atom_of_its_element": {"La 5d": 0.54, "La 4f": 0.072, "Ga 4s": 0.008, "Ga 4p": 0.76, "N 2p": 0.034}}, "structure": {"cell": {"a": 5.008, "c": 15.724}, "sites": [["La", "4c", 0, 0.5, 0], ["La", "4e", 0, 0, 0.1724], ["Ga", "4e", 0, 0, 0.3683], ["N", "2a", 0, 0, 0]], "relaxed_in": "r²SCAN", "starting_structure": "a calculated one from the Alexandria database"}, "ground_state": {"method": "r²SCAN", "program": "our DFT code", "energy_above_hull_meV_per_atom": 81, "magnetic_order": "none"}, "notes_on_the_results": {"notes": ["Within 1.5 eV of the Fermi level the density of states, per eV and atom and averaged over about 0.1 eV, is highest (2.39) at the upper end of that range. Within 1.5 eV of the Fermi level it is lowest (0.49) at −0.25 eV."]}, "run_times": {"this_property": ["Our DFT code, r²SCAN single point with density of states (7 atoms, 8×8×8 k-mesh, 14×14×14 k-mesh for the density of states): 12 s on 16 vCPUs (AMD EPYC)."]}}